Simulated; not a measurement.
{"formula": "Mn2Ni4GaAl", "space_group": "P4/mmm", "property": "surface energy and work function", "of": {"face": "(1 1 2)", "termination": "Mn2Ni4GaAl, with Mn2Ni4GaAl at 2.07 Å beneath it as cut"}, "method": {"name": "r²SCAN on a slab", "program": "dft", "known_error": "In our r²SCAN tests on four faces of Fe and Ni, work functions were 0.25 to 1.0 eV too low, and Fe's mean surface energy matched measurement; other magnets' are untested."}, "notes": ["The slab was started in the crystal's magnetic order, and no other was tried at the face.", "The surface stress is rough: in our test on one face of a metal, it went from 0.8 to 1.9 N/m with the mesh and the thickness.", "The moments are sizes, for each element's outermost atoms, however deep those lie. Each is within a sphere whose radius is about 0.4 of its atom's shortest bond, so a change in that bond at the face changes the value by that alone.", "The cut breaks 17.3 Mn–Ni (2.50 to 2.51 Å), 8.6 Ni–Al (2.50 Å), 8.6 Ni–Ga (2.51 Å), 8.6 Ni–Ni (2.78 Å), 4.3 Mn–Al (2.78 Å) and 4.3 Mn–Ga (2.78 Å) bonds per nm², for the two new faces together.", "The slab is bare and stoichiometric. A learned potential (PET-OMat) chose its cut and starting positions, from which r²SCAN relaxed it. A reconstruction may have been missed, and no other thickness was tried.", "The remaining notes are on the crystal's structure and ground state.", "r²SCAN can give a metal moments that are too large, or that the real one lacks, and can choose the wrong order."], "structure": {"cell": {"a": 3.927, "c": 6.223}, "sites": [["Mn", "1a", 0, 0, 0], ["Mn", "1d", 0.5, 0.5, 0.5], ["Ni", "4i", 0, 0.5, 0.2485], ["Ga", "1b", 0, 0, 0.5], ["Al", "1c", 0.5, 0.5, 0]], "relaxed_in": "r²SCAN", "starting_structure": "a calculated one from the Open Quantum Materials Database", "slab": {"atoms": 48, "thickness_A": 12.4, "surface_cell": {"a": 5.55, "b": 8.34, "gamma": 90.0}}}, "values": {"surface_energy_J_per_m2": 1.78, "work_function_eV": 4.71, "tensile_surface_stress_averaged_over_directions_N_per_m": 2.7, "outer_atoms_move_out_from_slab_middle_A": {"Ni": -0.13, "Mn": 0.1, "Ga": 0.09, "Al": 0.04}, "moment_within_spheres_of_topmost_atoms_μB": {"Ni": 0.48, "Mn": 3.92}, "their_moment_within_spheres_in_the_crystal_μB": {"Ni": 0.63, "Mn": 3.63}}, "ground_state": {"method": "r²SCAN", "program": "dft", "energy_above_hull_meV_per_atom": 0, "magnetic_order": "ferromagnetic"}, "run_times": {"this_property": ["The learned potential PET-OMat, first guess at the structure, which DFT may not use (8 atoms): 10 s on 4 vCPUs (AMD EPYC).", "The learned potential PET-OMat, screening and relaxations of candidate slabs, 3 runs (at most 96 atoms): from 19 s (1 face) to 2.9 min (13 faces) on 16 vCPUs, summing to 3.6 min.", "r²SCAN relaxation in a fixed cell, 4 runs (spin-polarised, cell with vacuum): from 34 s (16 atoms, 100 k-points, 4 steps) to 97 s (48 atoms, 35 k-points, 4 steps) on 16 vCPUs, summing to 4.1 min.", "r²SCAN single point, 8 runs (spin-polarised): from 12 s (8 atoms, 2,156 k-points) to 2.0 min (48 atoms, 70 k-points, cell with vacuum) on 16 vCPUs (AMD EPYC), summing to 7.0 min.", "Together these used 3.9 vCPU-hours.", "These runs were for 4 cuts of its faces together."]}}